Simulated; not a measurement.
{"material": "amorphous Er₀.₇Si₀.₃O₁.₆₅ on monolayer WS₂", "family": "amorphous insulators on monolayer channels", "design": {"channel": "WS2", "host": "Er", "guest": "Si", "share": 0.3, "nitrogen": 0}, "what": "one periodic stack of amorphous Er₀.₇Si₀.₃O₁.₆₅ and monolayer WS₂, with two interfaces", "formula": "Er30W12H8O75S24Si13", "method": "A stack is periodic, with one perfect trigonal prismatic sheet of 12 formula units between the two faces of a film of the insulator. The film was melted and quenched alone by the learned potential PET-MAD, with every mass set to 25 u, and four hydrogens on each face, which extra anions balance (two H₂O in an oxide). Restraints kept it within 21 Å, the anions apart, and each hydrogen on an anion near its face. That potential, with D3's dispersion, laid the sheet on the film and set the stack's height. Then r²SCAN+rVV10 relaxed its atoms for up to about eight steps at Γ, and r²SCAN at one other k-point lined up the sheet and the film's middle by the potentials at their atoms. The insulator's edges are medians over 6 cells of the glass alone, which PET-MAD quenched and r²SCAN relaxed. They are from PBE0 with 1/ε∞ of exact exchange, in one snapshot of PET-MAD's zero-point and 300 K vibrations. The sheet is cut from the 2H crystal, as r²SCAN+rVV10 relaxes that. Its edges are the free sheet's in HSE06, each moved as spin–orbit coupling moves r²SCAN's. The code is our DFT code, but for the crystal, the spin–orbit shifts and the glass's ε∞, which are VASP's.", "check_against_measurements": {"summary": "This method failed its check, against 20 barriers for holes by photoemission on MoS₂ and WS₂ of one or more layers. A change of insulator was 1.31 eV off (root mean square), where 0.5 was allowed and predicting no change gives 1.28. The values were 1.0 eV off, and the worst, one each of TiO₂ and ZnO, 2.5 eV. Three changes of channel on silica were 0.95 eV off, against 0.57. Six conduction edges by internal photoemission were from 0.4 eV too low to 1.4 eV too high. These figures are from before hydrogen was tethered to the anions in the melt. The channel's gap, which the barrier for electrons subtracts, is unchecked, as are the density, the permittivity and the bonds.", "properties": {}}, "known_limit": "Where our DFT code holds a lanthanide's 4f shell in the core, it uses pslibrary's PAW files with an added f projector. That projector was set by agreement with VASP, so a repeat in VASP isn't wholly independent.", "caveats": ["The barriers rest on the dipoles of the film's faces, which the potential and the assumed amount of hydrogen set, and the standard errors leave that out. The potential feels no long-range field, and nothing keeps a film unpolarised. So a stack's barriers are for the film's middle, between faces whose own can differ by 2 eV. An insulator that is grown on a sheet may meet it quite differently, and its screening of the sheet's gap isn't included.", "A stack has a gap if r²SCAN gives it over 0.3 eV at its one k-point. The others are averaged in, and the mean is unsound if they are the majority.", "The learned potential treated Er as Y. DFT has Er with its 4f shell in the core, so the edges leave out any 4f levels.", "By our own rule, a cell is partly crystallised if its cations' strongest Bragg peak is over half a perfect crystal's. Glassy ones have 0.15 to 0.4 of it, and some lie between.", "The hybrid's gaps of these glasses can miss those of real films by about 2 eV either way. Silica's is 9.9 eV against a measured 8.9 (Afanas'ev and Stesmans, 2000).", "The quick quench leaves defects in some films, such as molecules of water, or silicon with under four anions."], "this_stack": {"electron_barrier_ev": 3.41, "hole_barrier_ev": 0.981, "r2scan_gap_at_one_k_point_ev": 1.391}, "mean_of_all_stacks": {"electron_barrier_ev": 2.783, "hole_barrier_ev": 1.609, "percent_with_a_gap": 100.0}, "partly_crystallised": false, "strongest_bragg_peak_of_the_cations": 0.303, "closest_pair_across_without_hydrogen": {"atoms": "S–O", "angstrom": 2.9}, "hydrogens_on_no_anion": 0, "quench_ps": 14.4, "structure_from_learned_potential": {"lattice_angstrom": [[10.97, 0.0, 0.0], [-5.485, 9.5, 0.0], [0.0, 0.0, 25.687]], "sites_fractional": [["W", 0.1639, 0.6879, 0.0508], ["S", 0.8304, 0.3549, 0.9896], ["S", 0.8293, 0.3544, 0.1108], ["W", 0.3305, 0.0212, 0.0512], ["S", 0.9974, 0.6895, 0.9903], ["S", 0.998, 0.6874, 0.1119], ["W", 0.1643, 0.1884, 0.0514], ["S", 0.8327, 0.8569, 0.9929], ["S", 0.8325, 0.8567, 0.1135], ["W", 0.331, 0.5225, 0.0513], ["S", 0.9975, 0.1878, 0.9907], ["S", 0.9989, 0.1907, 0.1128], ["W", 0.4981, 0.8552, 0.0519], ["S", 0.1645, 0.5214, 0.9901], ["S", 0.1639, 0.5219, 0.1118], ["W", 0.4964, 0.3547, 0.0514], ["S", 0.1643, 0.0214, 0.9905], ["S", 0.166, 0.0233, 0.1126], ["W", 0.6652, 0.6896, 0.0531], ["S", 0.3312, 0.3562, 0.9909], ["S", 0.3299, 0.3562, 0.1113], ["W", 0.8316, 0.0232, 0.0524], ["S", 0.5009, 0.6899, 0.9921], ["S", 0.4965, 0.688, 0.113], ["W", 0.6641, 0.1874, 0.0505], ["S", 0.3323, 0.8548, 0.9905], ["S", 0.3302, 0.8544, 0.112], ["W", 0.8317, 0.522, 0.0507], ["S", 0.4972, 0.1886, 0.9901], ["S", 0.4985, 0.1889, 0.1115], ["W", 0.999, 0.8558, 0.0523], ["S", 0.6635, 0.5224, 0.9914], ["S", 0.6647, 0.5202, 0.1123], ["W", 0.9976, 0.3551, 0.0509], ["S", 0.6647, 0.0202, 0.9907], ["S", 0.6637, 0.0228, 0.1125], ["O", 0.1093, 0.5727, 0.4321], ["O", 0.7461, 0.6634, 0.4616], ["Si", 0.9945, 0.9071, 0.6959], ["O", 0.4841, 0.3329, 0.3467], ["O", 0.2344, 0.2186, 0.2835], ["Er", 0.8833, 0.8346, 0.825], ["Er", 0.1457, 0.7679, 0.7829], ["O", 0.6275, 0.4277, 0.8191], ["Er", 0.6543, 0.6973, 0.6447], ["Er", 0.7423, 0.5493, 0.7455], ["Si", 0.2165, 0.5222, 0.4113], ["O", 0.8206, 0.5227, 0.3859], ["Si", 0.8919, 0.0482, 0.3508], ["O", 0.347, 0.4813, 0.791], ["Si", 0.6966, 0.2513, 0.5225], ["O", 0.9118, 0.0088, 0.4941], ["O", 0.6526, 0.2408, 0.3957], ["Er", 0.5658, 0.9464, 0.6105], ["O", 0.7692, 0.3549, 0.5711], ["O", 0.3629, 0.4335, 0.619], ["O", 0.147, 0.4201, 0.6785], ["O", 0.4333, 0.4318, 0.5262], ["O", 0.9079, 0.2146, 0.7395], ["O", 0.1288, 0.562, 0.8062], ["Si", 0.4553, 0.3854, 0.5844], ["O", 0.8218, 0.1226, 0.3853], ["Er", 0.3431, 0.4283, 0.7109], ["O", 0.9653, 0.4202, 0.3199], ["O", 0.7898, 0.893, 0.5941], ["Er", 0.6196, 0.4255, 0.4277], ["O", 0.7657, 0.4287, 0.6653], ["Er", 0.5016, 0.1345, 0.3355], ["O", 0.3152, 0.5314, 0.4649], ["Si", 0.4525, 0.0095, 0.7913], ["O", 0.7267, 0.714, 0.8884], ["O", 0.6671, 0.7072, 0.7896], ["O", 0.5227, 0.7584, 0.5591], ["O", 0.3642, 0.3216, 0.4374], ["O", 0.6808, 0.4958, 0.2788], ["Er", 0.6994, 0.2815, 0.8276], ["O", 0.483, 0.1455, 0.2483], ["O", 0.4044, 0.2217, 0.5936], ["O", 0.1296, 0.9299, 0.8502], ["Er", 0.6313, 0.0519, 0.4391], ["O", 0.9013, 0.6308, 0.594], ["Si", 0.9222, 0.1636, 0.7973], ["Er", 0.1807, 0.4206, 0.8473], ["O", 0.0271, 0.141, 0.5829], ["O", 0.1694, 0.5826, 0.5735], ["O", 0.4921, 0.9394, 0.364], ["Si", 0.8912, 0.0428, 0.6218], ["O", 0.7986, 0.3806, 0.7573], ["Er", 0.2527, 0.8254, 0.3906], ["O", 0.4606, 0.1176, 0.8361], ["O", 0.6263, 0.4926, 0.5936], ["O", 0.3257, 0.3079, 0.8681], ["O", 0.0529, 0.9434, 0.7551], ["O", 0.3198, 0.649, 0.3728], ["O", 0.1187, 0.9179, 0.6566], ["O", 0.0454, 0.7659, 0.3508], ["O", 0.7731, 0.8813, 0.3414], ["Er", 0.5494, 0.77, 0.367], ["Si", 0.3126, 0.3846, 0.4823], ["Er", 0.9785, 0.317, 0.2533], ["O", 0.9008, 0.263, 0.8404], ["O", 0.9608, 0.1377, 0.2972], ["O", 0.1679, 0.0486, 0.517], ["O", 0.8013, 0.1213, 0.6306], ["Er", 0.5272, 0.5401, 0.8461], ["Er", 0.7308, 0.2161, 0.6949], ["O", 0.6138, 0.0872, 0.7677], ["Er", 0.3344, 0.7229, 0.5202], ["O", 0.5649, 0.5348, 0.6998], ["O", 0.3258, 0.9912, 0.7526], ["O", 0.4159, 0.8499, 0.8041], ["Er", 0.903, 0.3598, 0.4022], ["O", 0.9587, 0.0274, 0.6753], ["O", 0.4327, 0.3481, 0.2109], ["Er", 0.1469, 0.3892, 0.5991], ["O", 0.5291, 0.0832, 0.6609], ["Er", 0.229, 0.1958, 0.3726], ["O", 0.0104, 0.0262, 0.3824], ["Er", 0.1144, 0.7226, 0.6231], ["Er", 0.3388, 0.088, 0.6698], ["Er", 0.2525, 0.138, 0.8005], ["O", 0.103, 0.6702, 0.7045], ["Si", 0.06, 0.1054, 0.5215], ["Er", 0.0248, 0.4595, 0.7369], ["Er", 0.7168, 0.8086, 0.5092], ["O", 0.3658, 0.5801, 0.8932], ["O", 0.3543, 0.8982, 0.4683], ["O", 0.3284, 0.8845, 0.5822], ["Si", 0.5556, 0.4839, 0.3171], ["O", 0.9028, 0.4951, 0.2227], ["O", 0.3174, 0.226, 0.7223], ["O", 0.8144, 0.9948, 0.8037], ["O", 0.9238, 0.6764, 0.7964], ["O", 0.8477, 0.7573, 0.6918], ["O", 0.4284, 0.4954, 0.288], ["O", 0.6042, 0.0809, 0.5353], ["O", 0.3023, 0.0437, 0.3726], ["O", 0.6041, 0.841, 0.4456], ["O", 0.1412, 0.3615, 0.3927], ["O", 0.5795, 0.8272, 0.6807], ["O", 0.6197, 0.6032, 0.3624], ["O", 0.0852, 0.2006, 0.8081], ["Er", 0.6063, 0.8569, 0.7644], ["Si", 0.3232, 0.3685, 0.2463], ["Er", 0.6378, 0.3494, 0.2127], ["O", 0.1967, 0.3881, 0.2254], ["O", 0.7484, 0.2202, 0.2289], ["Er", 0.9095, 0.5746, 0.3081], ["Si", 0.771, 0.4795, 0.6062], ["O", 0.1561, 0.2811, 0.5072], ["O", 0.5734, 0.2754, 0.4969], ["O", 0.8108, 0.2647, 0.4803], ["Er", 0.8691, 0.7704, 0.3924], ["Er", 0.3683, 0.0595, 0.5261], ["H", 0.9496, 0.5557, 0.1934], ["H", 0.1303, 0.1764, 0.2798], ["H", 0.6836, 0.1206, 0.2279], ["H", 0.3947, 0.1407, 0.2398], ["H", 0.3292, 0.2717, 0.9018], ["H", 0.7445, 0.7144, 0.9249], ["H", 0.1652, 0.9354, 0.8849], ["H", 0.3798, 0.6739, 0.8908]]}, "structure_after_r2scan": {"lattice_angstrom": [[10.97, 0.0, 0.0], [-5.485, 9.5, 0.0], [0.0, 0.0, 25.687]], "sites_fractional": [["W", 0.157, 0.71, 0.0521], ["S", 0.8241, 0.3772, 0.9905], ["S", 0.8223, 0.3762, 0.1125], ["W", 0.3234, 0.0432, 0.0527], ["S", 0.9904, 0.7113, 0.991], ["S", 0.9906, 0.7098, 0.1132], ["W", 0.1574, 0.211, 0.0528], ["S", 0.8238, 0.8776, 0.9922], ["S", 0.8243, 0.8781, 0.1142], ["W", 0.3239, 0.5438, 0.0522], ["S", 0.9907, 0.2103, 0.9913], ["S", 0.9904, 0.2113, 0.1139], ["W", 0.4908, 0.8771, 0.0526], ["S", 0.1576, 0.5437, 0.9909], ["S", 0.157, 0.5437, 0.1134], ["W", 0.4888, 0.3763, 0.0528], ["S", 0.1572, 0.0439, 0.9916], ["S", 0.1576, 0.0444, 0.114], ["W", 0.6572, 0.7107, 0.0534], ["S", 0.3233, 0.377, 0.9913], ["S", 0.3231, 0.3779, 0.1134], ["W", 0.8238, 0.0442, 0.0528], ["S", 0.4921, 0.7111, 0.9919], ["S", 0.4897, 0.7102, 0.1141], ["W", 0.6571, 0.2097, 0.0515], ["S", 0.3242, 0.8773, 0.9913], ["S", 0.3233, 0.8762, 0.1135], ["W", 0.8239, 0.5436, 0.0519], ["S", 0.489, 0.21, 0.9912], ["S", 0.492, 0.2104, 0.1133], ["W", 0.9907, 0.8776, 0.0529], ["S", 0.6552, 0.5428, 0.9922], ["S", 0.6574, 0.5419, 0.1141], ["W", 0.9907, 0.3773, 0.0521], ["S", 0.6573, 0.0427, 0.9909], ["S", 0.6568, 0.0442, 0.1135], ["O", 0.0943, 0.5394, 0.4312], ["O", 0.74, 0.657, 0.464], ["Si", 0.9955, 0.8978, 0.692], ["O", 0.4837, 0.3247, 0.3504], ["O", 0.2376, 0.2059, 0.2845], ["Er", 0.8866, 0.8258, 0.818], ["Er", 0.1466, 0.7574, 0.7773], ["O", 0.6342, 0.4245, 0.8148], ["Er", 0.6507, 0.6926, 0.6435], ["Er", 0.7455, 0.5416, 0.7412], ["Si", 0.2162, 0.5112, 0.41], ["O", 0.8123, 0.5163, 0.3883], ["Si", 0.8928, 0.0429, 0.3575], ["O", 0.3632, 0.4911, 0.786], ["Si", 0.6908, 0.2402, 0.5248], ["O", 0.9118, 0.0006, 0.4949], ["O", 0.6498, 0.2365, 0.4], ["Er", 0.5627, 0.9401, 0.6121], ["O", 0.7581, 0.3352, 0.5757], ["O", 0.3675, 0.4267, 0.6188], ["O", 0.153, 0.4138, 0.6771], ["O", 0.4352, 0.4264, 0.5262], ["O", 0.9082, 0.2111, 0.7343], ["O", 0.1322, 0.553, 0.8], ["Si", 0.4607, 0.3793, 0.584], ["O", 0.8291, 0.1239, 0.392], ["Er", 0.3474, 0.4187, 0.7085], ["O", 0.9565, 0.4122, 0.3231], ["O", 0.7992, 0.8838, 0.5942], ["Er", 0.613, 0.4157, 0.4312], ["O", 0.7744, 0.431, 0.6654], ["Er", 0.5049, 0.1293, 0.3403], ["O", 0.3174, 0.5246, 0.4639], ["Si", 0.4539, 0.0018, 0.7869], ["O", 0.7376, 0.7084, 0.8838], ["O", 0.6731, 0.7026, 0.7859], ["O", 0.5295, 0.751, 0.5641], ["O", 0.3647, 0.3083, 0.4393], ["O", 0.6794, 0.4922, 0.284], ["Er", 0.6997, 0.2723, 0.8214], ["O", 0.5, 0.1543, 0.2539], ["O", 0.4088, 0.2153, 0.5938], ["O", 0.1284, 0.9198, 0.8451], ["Er", 0.6382, 0.05, 0.4417], ["O", 0.9122, 0.6171, 0.5893], ["Si", 0.9246, 0.1588, 0.7918], ["Er", 0.1963, 0.4202, 0.8383], ["O", 0.0258, 0.1415, 0.5825], ["O", 0.1851, 0.581, 0.5729], ["O", 0.5004, 0.9387, 0.3699], ["Si", 0.8914, 0.0363, 0.6213], ["O", 0.8008, 0.3737, 0.754], ["Er", 0.2559, 0.8243, 0.393], ["O", 0.4598, 0.1119, 0.8304], ["O", 0.6321, 0.4898, 0.593], ["O", 0.3332, 0.3008, 0.8589], ["O", 0.0562, 0.9347, 0.7512], ["O", 0.3179, 0.6515, 0.3759], ["O", 0.1203, 0.9073, 0.6531], ["O", 0.0435, 0.7557, 0.3567], ["O", 0.7692, 0.8754, 0.3526], ["Er", 0.5466, 0.7629, 0.377], ["Si", 0.3137, 0.3775, 0.4823], ["Er", 0.9794, 0.3055, 0.2612], ["O", 0.8919, 0.2483, 0.8356], ["O", 0.9501, 0.1255, 0.3015], ["O", 0.1699, 0.045, 0.5207], ["O", 0.7933, 0.1061, 0.63], ["Er", 0.5376, 0.5368, 0.84], ["Er", 0.731, 0.2123, 0.6916], ["O", 0.6161, 0.0812, 0.7635], ["Er", 0.3493, 0.7221, 0.5214], ["O", 0.5667, 0.5288, 0.6978], ["O", 0.3238, 0.9782, 0.7486], ["O", 0.4223, 0.8443, 0.8007], ["Er", 0.8924, 0.3561, 0.4054], ["O", 0.964, 0.0229, 0.6739], ["O", 0.4347, 0.3442, 0.2114], ["Er", 0.1586, 0.3878, 0.5984], ["O", 0.5284, 0.079, 0.6603], ["Er", 0.2327, 0.19, 0.3738], ["O", 0.0167, 0.023, 0.3849], ["Er", 0.1211, 0.716, 0.6201], ["Er", 0.3374, 0.0783, 0.6679], ["Er", 0.2495, 0.1237, 0.7955], ["O", 0.107, 0.6625, 0.7004], ["Si", 0.0601, 0.1004, 0.5223], ["Er", 0.0246, 0.4527, 0.7319], ["Er", 0.7189, 0.8043, 0.5124], ["O", 0.3701, 0.5614, 0.8915], ["O", 0.3407, 0.8839, 0.4708], ["O", 0.3347, 0.8786, 0.5822], ["Si", 0.5511, 0.4765, 0.3217], ["O", 0.8936, 0.5113, 0.226], ["O", 0.323, 0.2185, 0.7203], ["O", 0.8223, 0.9878, 0.797], ["O", 0.9278, 0.6694, 0.7899], ["O", 0.8472, 0.7494, 0.6878], ["O", 0.4245, 0.4832, 0.2903], ["O", 0.5992, 0.0682, 0.535], ["O", 0.3054, 0.0365, 0.3731], ["O", 0.5923, 0.834, 0.4545], ["O", 0.1673, 0.359, 0.3859], ["O", 0.5837, 0.8242, 0.6802], ["O", 0.6108, 0.5954, 0.367], ["O", 0.0914, 0.2029, 0.8017], ["Er", 0.6108, 0.8518, 0.7623], ["Si", 0.3225, 0.3582, 0.2482], ["Er", 0.6455, 0.3572, 0.2183], ["O", 0.1914, 0.3734, 0.2287], ["O", 0.7639, 0.2331, 0.2276], ["Er", 0.9085, 0.5709, 0.3128], ["Si", 0.7757, 0.4747, 0.6056], ["O", 0.156, 0.2751, 0.5064], ["O", 0.5683, 0.2653, 0.4991], ["O", 0.8072, 0.2595, 0.4826], ["Er", 0.864, 0.758, 0.3967], ["Er", 0.3666, 0.0491, 0.5269], ["H", 0.9469, 0.5766, 0.1987], ["H", 0.135, 0.161, 0.2796], ["H", 0.6953, 0.1342, 0.2292], ["H", 0.4095, 0.1456, 0.246], ["H", 0.3496, 0.2653, 0.8909], ["H", 0.7612, 0.6993, 0.9189], ["H", 0.1663, 0.9243, 0.8793], ["H", 0.3886, 0.6572, 0.8896]]}, "definitions": "The barrier for holes is the channel's valence edge less the insulator's, and that for electrons is the insulator's conduction edge less the channel's. By our own rule, the glass's valence edge passes over one filled level for every 20 anions, which in oxides usually puts it 0.2 to 0.7 eV under the highest, and with nitrogen can put it further. Its conduction edge passes over up to as many empty levels that are spread over fewer than ten atoms.", "run_times": ["r²SCAN and HSE06 on the channel in our DFT code, 2 runs (3 to 12 atoms): 22 to 28 s each on 16 vCPUs (AMD EPYC, Intel Xeon).", "melt, quench and vibrations of the glass with PET-MAD, 6 runs (106 atoms): 1,964 to 2,140 s each on 4 vCPUs (AMD EPYC).", "r²SCAN relaxation of the glass in our DFT code, 6 runs (106 atoms): 131 to 493 s each on 16 vCPUs (AMD EPYC, Intel Xeon).", "levels of the glass in our DFT code, once with HSE06 and twice with dielectric-dependent PBE0, 6 runs (106 atoms): 230 to 406 s each on 16 vCPUs (AMD EPYC, Intel Xeon).", "melt and quench of the film with PET-MAD, 16 runs (126 atoms): 1,386 to 2,159 s each on 4 vCPUs (AMD EPYC).", "relaxation of the sheet on the film with PET-MAD and D3, 16 runs (162 atoms): 389 to 537 s each on 4 vCPUs (AMD EPYC).", "r²SCAN+rVV10 relaxation of the stack in our DFT code, 16 runs (162 atoms): 60 to 355 s each on 16 vCPUs (AMD EPYC, Intel Xeon)."]}